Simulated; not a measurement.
{"formula": "Rb4Y3ScS8", "space_group": "R-3m", "property": "refractive index and optical absorption", "method": {"name": "r²SCAN+rVV10 by independent particles, moved to HSE06's gap, without excitons, local fields, phonons or spin–orbit coupling", "program": "dft", "known_error": "In our tests on 54 crystals with direct gaps over 1.2 eV, it missed the refractive index measured below the gap by 3% on average, while Abbe numbers were about a quarter too high, and absorption near the edge was often only half the measured."}, "notes": ["The onsets share the error of HSE06's gap. In our tests on 150 semiconductors to which it gave 1 to 4 eV, HSE06 missed the measured gap by 0.3 eV on average, and was up to about 1 eV too narrow in ionic ones.", "The remaining notes are on the crystal's structure and ground state.", "The gap in r²SCAN+rVV10 is typically 20 to 30% too narrow, by our tests."], "values": {"refractive_index_at_long_wavelengths": 2.17, "electronic_permittivity": 4.7, "refractive_index_at_589_nm": 2.27, "refractive_index_at_589_nm_by_polarisation": {"across c": 2.31, "along c": 2.2}, "birefringence_at_long_wavelengths": 0.088, "birefringence_at_589_nm": 0.114, "abbe_number": 14, "onset_of_direct_absorption_at_1_per_μm_eV": 3.7, "onset_above_band_gap_eV": 0.62, "onset_of_direct_absorption_at_10_per_μm_eV": 3.84, "direct_absorption_at_589_nm_per_μm": 0, "efficiency_of_an_ideal_solar_cell_0.5_μm_thick_by_direct_absorption_percent": 1.0}, "structure": {"cell": {"a": 7.988, "c": 22.795}, "sites": [["Rb", "3a", 0, 0, 0], ["Rb", "9e", 0.5, 0, 0], ["Y", "9d", 0.5, 0, 0.5], ["Sc", "3b", 0, 0, 0.5], ["S", "6c", 0, 0, 0.2318], ["S", "18h", 0.1611, 0.8389, 0.5634]], "relaxed_in": "r²SCAN+rVV10", "starting_structure": "a calculated one from the Alexandria database"}, "ground_state": {"method": "r²SCAN+rVV10", "program": "dft", "energy_above_hull_meV_per_atom": 9, "magnetic_order": "none"}, "notes_on_the_results": {"notes": ["Every transition is moved up by 0.65 eV, which makes the least direct gap 3.07 eV, as in HSE06. That is also its band gap. The calculated cell is nearly 4 copies of a smaller one, whose bands it folds together, so the least direct gap here may be an indirect gap of that smaller cell.", "The transition across r²SCAN+rVV10's least direct gap, at Γ in this cell's folded zone, is forbidden or nearly so: its Kane energy 2|p|²/m is under 0.01 eV. The first transition at that point whose mean Kane energy is 1 eV or more lies 0.71 eV higher.", "Direct absorption that is under 1 per μm, but can still matter in a thick piece, begins at the least direct gap of 3.07 eV.", "Some polarisation reaches 1 per μm at 3.64 eV, and at 3.76 eV all of them do, a spread of 0.13 eV. By axis, it is first reached at 3.64 eV across c and 3.76 eV along c.", "Up to 10 eV, the mean ε₂, smoothed by 0.1 eV, has peaks of 6.5 at 4.4 eV, 4.5 at 5.2 eV, 4.7 at 6.0 eV and 6.7 at 7.2 eV.", "Sunlight (AM1.5G) offers 1.5 mA/cm² above the band gap of 3.07 eV, of which a film 500 nm thick on a mirror, with no reflection at its front, absorbs 0.4. With only the radiative loss of a perfect absorber with that gap, a film's efficiency would be 1.0%."]}, "run_times": {"this_property": ["HSE06 single point with band energies (16 atoms, 25 k-points, bands at 2 k-points): 19 s on 16 vCPUs (AMD EPYC).", "r²SCAN+rVV10 single point with independent-particle optics (16 atoms, 50 k-points, 160 bands, k·p interpolation between the k-points): 66 s on 4 vCPUs (AMD EPYC).", "r²SCAN+rVV10 single point with independent-particle optics (16 atoms, 50 k-points, 1 k-point for the optics, 49 empty bands): 36 s on 4 vCPUs (AMD EPYC).", "Together these used 12 vCPU-minutes."]}}